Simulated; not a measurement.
{"formula": "GdNiB5O10", "space_group": "P2_1/c", "property": "Bader charges", "method": {"name": "r²SCAN+U (U = 2.4 eV on Ni), with Bader's analysis of the density", "program": "our DFT code", "known_error": "In our tests on over 100 crystals, our DFT code's and VASP's mean charges of an element differed by 0.01 e in the median, and by about 0.3 e at most, in perchlorates, where our DFT code's match a calculation with all the electrons."}, "notes": ["Sites are numbered by element in the order of the structure's list, and are given only where an element's atoms differ by 0.05 e or more.", "A Bader charge is not an oxidation state: in a salt it's usually smaller, and in an alloy it also counts how the atoms share the space.", "Our own script averages the atoms' charges, and gives any maximum of the density on a bond between two like atoms of a non-metal or metalloid to those atoms.", "The remaining notes are on the crystal's structure and ground state.", "In our tests on oxides, the gap in r²SCAN with a U missed measured ones by 0.5 eV on average, and was about as often too wide as too narrow.", "r²SCAN+U can choose the wrong magnetic order, or give one to a crystal that really has none."], "caution": "The crystal's structure or ground state is in some doubt; see the notes after the results.", "values": {"mean_charges_e": {"Gd": 2.27, "Ni": 1.4, "B": 2.43, "O": -1.58}, "charges_of_unlike_sites_e": {"O1": -1.62, "O2": -1.6, "O3": -1.54, "O4": -1.59, "O5": -1.58, "O6": -1.62, "O7": -1.59, "O8": -1.62, "O9": -1.5, "O10": -1.59}, "mean_basin_volumes_Å3": {"Gd": 13.8, "Ni": 9.6, "B": 1.3, "O": 12.2}}, "structure": {"cell": {"a": 8.533, "b": 7.564, "c": 12.307, "beta": 129.98}, "sites": [["Gd", "4e", 0.0556, 0.1794, 0.2375], ["Ni", "4e", 0.4712, 0.5897, 0.8713], ["B", "4e", 0.0866, 0.6759, 0.6048], ["B", "4e", 0.1556, 0.6017, 0.994], ["B", "4e", 0.2794, 0.0337, 0.0567], ["B", "4e", 0.3413, 0.575, 0.255], ["B", "4e", 0.4767, 0.1881, 0.9107], ["O", "4e", 0.0272, 0.7284, 0.9813], ["O", "4e", 0.0958, 0.1082, 0.9205], ["O", "4e", 0.1187, 0.5562, 0.8743], ["O", "4e", 0.1913, 0.7044, 0.2273], ["O", "4e", 0.2344, 0.5288, 0.6496], ["O", "4e", 0.3143, 0.0925, 0.8], ["O", "4e", 0.3134, 0.5346, 0.1242], ["O", "4e", 0.3299, 0.6236, 0.51], ["O", "4e", 0.4217, 0.1509, 0.4292], ["O", "4e", 0.4558, 0.1518, 0.1385]], "relaxed_in": "r²SCAN+U (U = 2.4 eV on Ni)", "starting_structure": "a measured one from the Crystallography Open Database"}, "ground_state": {"method": "r²SCAN+U", "program": "our DFT code", "energy_above_hull_meV_per_atom": 0, "magnetic_order": "ferrimagnetic", "kind_of_order_is_decided_in_this_method": false}, "notes_on_the_results": {"notes": ["The remaining notes are on the crystal's structure and ground state.", "The magnetic order is undecided, since the lowest states are too close to rank with confidence."]}, "run_times": {"this_property": ["Our DFT code, r²SCAN+U single point with Bader charges (68 atoms, 75 k-points, spin-polarised): 5.2 min on 16 vCPUs (AMD EPYC)."]}}